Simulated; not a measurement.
{"formula": "Cs2CaZn2S4", "space_group": "C2/m", "property": "spin–orbit splittings at the band edges", "method": {"name": "r²SCAN with spin–orbit coupling", "program": "dft", "known_error": "In our tests on 11 semiconductors with no atom heavier than tellurium, r²SCAN's split-off energies were typically 5% under the measured ones (in Carrier and Wei, arXiv:cond-mat/0403409), while its gaps are usually too narrow, and its spin splittings have had only one test against measurement (Sakano et al., arXiv:1205.3005)."}, "notes": ["The bands, and so the gap, were made self-consistent with spin–orbit coupling, with no atom moved.", "The crystal has an inversion, which with time reversal keeps every level twofold, so no band's spins are split.", "Coordinates of k are in the reciprocal axes of the conventional cell.", "The remaining notes are on the crystal's structure and ground state.", "The gap in r²SCAN+rVV10 is typically 20 to 30% too narrow, by our tests."], "values": {"r²SCAN_gap_without_the_coupling_eV": 3.16, "r²SCAN_gap_with_the_coupling_eV": 3.15, "valence_top_at": "Γ", "conduction_bottom_at": "zone-boundary point k = (1, 0, 0)", "valence_spin_splitting_meV": 0, "valence_spin_splitting_coefficient_α_eV_Å": 0, "conduction_spin_splitting_meV": 0, "conduction_spin_splitting_coefficient_α_eV_Å": 0}, "structure": {"cell": {"a": 15.333, "b": 4.016, "c": 8.021, "beta": 108.25}, "sites": [["Cs", "4i", 0.1313, 0, 0.5404], ["Ca", "2a", 0, 0, 0], ["Zn", "4i", 0.3293, 0, 0.0283], ["S", "4i", 0.2027, 0, 0.1483], ["S", "4i", 0.4734, 0, 0.2227]], "relaxed_in": "r²SCAN+rVV10", "starting_structure": "a calculated one from the Alexandria database"}, "ground_state": {"method": "r²SCAN+rVV10", "program": "dft", "energy_above_hull_meV_per_atom": 9, "magnetic_order": "none"}, "notes_on_the_results": {"notes": ["Without the coupling, neither edge is a threefold level that lies clear of the other bands, so no split-off energy is given."]}, "run_times": {"this_property": ["r²SCAN single point, 2 runs (9 atoms): 10 s (48 k-points) and 13 s (160 k-points) on 4 vCPUs (Intel Xeon).", "r²SCAN single point with band energies (9 atoms, 48 k-points, bands at 98 k-points): 7 s on 16 vCPUs (AMD EPYC).", "r²SCAN single point with band energies (9 atoms, 48 k-points, bands at 21 k-points): 10 s on 4 vCPUs (Intel Xeon).", "r²SCAN+SOC single point with band energies (9 atoms, 48 k-points, with a search for the band edges over many further k-points): 13 s on 16 vCPUs (Intel Xeon).", "Together these used 7.5 vCPU-minutes."]}}